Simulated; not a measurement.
{"formula": "Rb2Pd(NO2)2Cl2", "space_group": "Cmce", "property": "elastic stiffness", "method": {"name": "r²SCAN, from the stresses under strains of about 1% with the atoms relaxed, at 0 K", "program": "dft", "known_error": "In our tests of r²SCAN on semiconductors and insulators without moments, the bulk modulus was typically 6% from the measured one (167 crystals), and the shear modulus 4%, mostly too high (57)."}, "notes": ["The constants are the independent ones, in Voigt's notation, with x along a and y in the plane of a and b.", "The first three moduli are a polycrystal's, as Hill's means of Reuss's and Voigt's bounds, and they give the sound speeds and the Debye temperature. The hydrostatic bulk modulus is a single crystal's, in the limit of zero pressure. The minimum conductivity is Cahill's estimate of what vibrations alone would carry in the same solid fully disordered, at high temperature, and isn't the crystal's.", "An elastically stable crystal can still have unstable vibrations.", "The remaining notes are on the crystal's structure and ground state.", "In our tests on compounds of Rh, Ir, Pd, Pt or Au with oxygen or a halogen, the gap in r²SCAN was typically 30 to 50% narrower than HSE06's, which may itself be too wide."], "structure": {"cell": {"a": 15.186, "b": 7.646, "c": 7.745}, "sites": [["Rb", "8d", 0.3632, 0, 0], ["Pd", "4a", 0, 0, 0], ["N", "8d", 0.1332, 0, 0], ["Cl", "8f", 0, 0.2146, 0.2151], ["O", "16g", 0.1741, 0.104, 0.9075]], "relaxed_in": "r²SCAN", "starting_structure": "a measured one from the Crystallography Open Database"}, "values": {"bulk_modulus_GPa": 16.2, "shear_modulus_GPa": 8.4, "young_modulus_GPa": 21.5, "poisson_ratio": 0.28, "elastically_stable": true, "elastic_constants_GPa": {"C11": 47.5, "C12": 8.7, "C13": 10.0, "C22": 27.2, "C23": 10.6, "C33": 19.7, "C44": 8.9, "C55": 7.9, "C66": 6.2}, "density_g_per_cm3": 3.25, "hydrostatic_bulk_modulus_GPa": 15.4, "bulk_modulus_bounds_GPa": [15.4, 17.0], "shear_modulus_bounds_GPa": [7.8, 8.9], "universal_anisotropy_index": 0.81, "bulk_over_shear_modulus": 1.93, "young_moduli_along_x_y_z_GPa": [41.9, 21.2, 14.6], "linear_compressibilities_along_x_y_z_per_TPa": [10.0, 19.9, 34.9], "longitudinal_sound_speed_km_per_s": 2.9, "transverse_sound_speed_km_per_s": 1.61, "mean_sound_speed_km_per_s": 1.79, "debye_temperature_K": 195, "minimum_lattice_thermal_conductivity_W_per_m_K": 0.46}, "ground_state": {"method": "r²SCAN", "program": "dft", "energy_above_hull_meV_per_atom": 48, "magnetic_order": "none"}, "run_times": {"this_property": ["r²SCAN relaxation in a fixed cell for the elastic constants, 7 runs (22 atoms, 48 k-points): from 20 s (5 steps) to 29 s (7 steps) on 16 vCPUs (AMD EPYC), summing to 3.0 min."]}}